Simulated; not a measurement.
{"formula": "Ca2Ni2Ge", "space_group": "C2/c", "property": "Bader charges", "method": {"name": "r²SCAN, with Bader's analysis of the density", "program": "our DFT code", "known_error": "In our tests on over 100 crystals, our DFT code's and VASP's mean charges of an element differed by 0.01 e in the median, and by about 0.3 e at most, in perchlorates, where our DFT code's match a calculation with all the electrons."}, "notes": ["A Bader charge is not an oxidation state: in a salt it's usually smaller, and in an alloy it also counts how the atoms share the space.", "Our own script averages the atoms' charges, and gives any maximum of the density on a bond between two like atoms of a non-metal or metalloid to those atoms.", "Electrons between the atoms, as in an electride, count as an atom's unless the density has a maximum there."], "caution": "The crystal's structure or ground state is in some doubt; see the notes after the results.", "values": {"mean_charges_e": {"Ca": 1.3, "Ni": -0.86, "Ge": -0.88}, "mean_basin_volumes_Å3": {"Ca": 14.1, "Ni": 20.5, "Ge": 25.0}}, "structure": {"cell": {"a": 9.118, "b": 5.519, "c": 7.652, "beta": 101.51}, "sites": [["Ca", "8f", 0.1523, 0.1251, 0.1519], ["Ni", "8f", 0.1243, 0.3689, 0.5028], ["Ge", "4e", 0, 0.6063, 0.25]], "relaxed_in": "r²SCAN", "starting_structure": "a calculated one, made by putting other elements into a structure from the Materials Project or the Crystallography Open Database and relaxing it with the learned potential PET-OMat"}, "ground_state": {"method": "r²SCAN", "program": "our DFT code", "energy_above_hull_meV_per_atom": 40, "magnetic_order": "none"}, "notes_on_the_results": {"notes": ["The remaining notes are on the crystal's structure and ground state.", "Another structure of this formula, one built by analogy with a form of Ca₂Pd₂Ge, in space group Fdd2, lies 6 meV per atom below the crystal."]}, "run_times": {"this_property": ["Our DFT code, r²SCAN single point with Bader charges (10 atoms, 540 k-points): 18 s on 16 vCPUs (Intel Xeon)."]}}